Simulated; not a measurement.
{"formula": "TiRu6Ga5", "space_group": "Cmmm", "property": "Mössbauer parameters", "of": {"nucleus": "99Ru"}, "method": {"name": "r²SCAN", "program": "dft", "known_error": "In our tests its isomer shifts missed 11 measured ones by 0.06 mm/s on average, of a range of 1.9."}, "notes": ["The parameters are for atoms at rest. Velocities are for the γ ray of 89.4 keV. The coupling is eQVzz, for the excited level's tabulated quadrupole moment Q of +231 mb (Stone, IAEA, INDC(NDS)-0833, 2021). A site's number counts its element's sites in the structure's order.", "The isomer shift is against Ru metal, from the density at the nucleus by a straight line that is fitted to the measured shifts of 11 sites. Four of those are complex ions, which we calculated in salts of our own choice. We haven't compared this nucleus's calculated couplings with measured ones.", "Where the asymmetry is near 1, the signs and Vzz's axis say little."], "values": {"sites": {"Ru1": {"isomer_shift_mm_per_s": -0.47, "quadrupole_coupling_mm_per_s": 0.11, "Vzz_1e21_V_per_m2": 1.37, "asymmetry": 0.87, "Vzz_axis": "along a"}, "Ru2": {"isomer_shift_mm_per_s": -0.53, "quadrupole_coupling_mm_per_s": 0.12, "Vzz_1e21_V_per_m2": 1.56, "asymmetry": 0.11, "Vzz_axis": "towards a neighbouring Ga"}}, "mean_isomer_shift_mm_per_s": -0.51}, "structure": {"cell": {"a": 4.262, "b": 12.734, "c": 6.018}, "sites": [["Ti", "2a", 0, 0, 0], ["Ru", "4l", 0, 0.5, 0.2573], ["Ru", "8n", 0, 0.1697, 0.2503], ["Ga", "2d", 0, 0, 0.5], ["Ga", "4i", 0, 0.3383, 0], ["Ga", "4j", 0, 0.3345, 0.5]], "relaxed_in": "r²SCAN", "starting_structure": "a calculated one from the Alexandria database"}, "ground_state": {"method": "r²SCAN", "program": "dft", "energy_above_hull_meV_per_atom": 0, "magnetic_order": "none"}, "notes_on_the_results": {"notes": ["At Ru1, a coarser mesh of k-points changes the quadrupole coupling by 0.01 mm/s.", "At Ru2, a coarser mesh of k-points changes the quadrupole coupling by 0.01 mm/s.", "By Löwdin's projections, Ru1's d orbitals hold 7.52 electrons, and dxy + dx²−y² − (dxz + dyz)/2 − dz² is −0.01, with z along the axis of Vzz; Ru2's d orbitals hold 7.49 electrons, and dxy + dx²−y² − (dxz + dyz)/2 − dz² is +0.04, with z along the axis of Vzz. These counts move charge from anions to cations, so they compare only between sites with like neighbours, and to about 0.03 electron. A positive imbalance makes Vzz more positive, but uneven p orbitals, which aren't counted, often outweigh it."]}, "run_times": {"this_property": ["r²SCAN single point with electric field gradients (12 atoms, 1,152 k-points): 17 s on 16 vCPUs (AMD EPYC).", "r²SCAN single point with electric field gradients (12 atoms, 540 k-points): 35 s on 4 vCPUs (AMD EPYC).", "r²SCAN single point (12 atoms, 540 k-points): 56 s on 4 vCPUs (AMD EPYC).", "Together these used 11 vCPU-minutes."]}}